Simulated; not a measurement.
{"material": "amorphous Mg₀.₈Si₀.₂O₁.₂ on Si", "family": "amorphous insulators on silicon, germanium and other cubic channels", "design": {"channel": "Si", "host": "Mg", "guest": "Si", "share": 0.2, "nitrogen": 0}, "what": "one periodic stack of amorphous Mg₀.₈Si₀.₂O₁.₂ and Si(001), with two interfaces", "formula": "Mg52O94Si101", "method": "A stack is periodic, with two abrupt interfaces on Si(001), and has no native oxide, interlayer, hydrogen or fixed charge. The insulator has just enough extra anions to take the electrons of the faces' cut bonds. The insulator was melted and quenched between the faces by the learned potential PET-MAD, with every mass set to 25 u, under restraints that keep the channel whole, its back bonds free of anions, the anions apart and the film unpolarised. Then r²SCAN relaxed it for up to about eight steps at one k-point, with the channel's inner planes held, and lined up the two sides by the potentials at their atoms. The insulator's edges are medians over 6 cells of the glass alone, which PET-MAD quenched and r²SCAN relaxed. They are from PBE0 with 1/ε∞ of exact exchange, in one snapshot of PET-MAD's zero-point and 300 K vibrations. The channel's edges are HSE06's at r²SCAN's lattice, with the valence edge raised as spin–orbit coupling raises r²SCAN's. The code is our DFT code, but for the channel's lattice and spin–orbit shift and the glass's ε∞, which are VASP's.", "check_against_measurements": {"summary": "This method failed its check, against internal photoemission from one group on 12 channels and photoemission from seven groups on silicon. Between channels, a change in the insulator's conduction edge over the channel's valence edge was 0.68 eV off (root mean square), where 0.5 was allowed and predicting no change gives 0.70. A change of insulator was 0.69 eV off for electrons, against 0.64, and 0.87 for holes, against 0.92. Without silica, both were about twice as far off as predicting no change. Against internal photoemission, the conduction edges of insulators other than silica lay 0.5 eV too low on silicon, on average, and 0.5 eV too high on germanium. Barriers for holes were 0.7 eV too high on average, and Al₂O₃'s and HfO₂'s on silicon 0.9 to 2.3 eV too high. Nine of the alloy channels weren't compared, SiGe among them. The channel's gap, which the barrier for electrons subtracts, is unchecked, as are the density, the permittivity and the bonds.", "properties": {}}, "caveats": ["The potential feels no long-range field, and it sets where the ions near the interface end up, and so the interface's dipole. Melting eight pairs again in r²SCAN moved their mean barriers by up to 0.7 eV, and the standard errors leave that out.", "A stack has a gap if r²SCAN gives it over 0.3 eV at its one k-point. The others are averaged in, and the mean is unsound if they are the majority.", "By our own rule, a cell is partly crystallised if its cations' strongest Bragg peak is over half a perfect crystal's. Glassy ones have 0.15 to 0.4 of it, and some lie between.", "The hybrid's gaps of these glasses can miss those of real films by about 2 eV either way. Silica's is 9.9 eV against a measured 8.9 (Afanas'ev and Stesmans, 2000)."], "against_photoemission": "This very pair wasn't compared. In the check's MgO on Si, the insulator's conduction edge over the channel's valence edge is 0.80 eV below one group's measured value, and the barrier for holes is 0.31 eV above what follows from that group's gap of the insulator. This design may miss by another amount.", "this_stack": {"electron_barrier_ev": 1.309, "hole_barrier_ev": 4.186, "r2scan_gap_at_one_k_point_ev": 1.257}, "mean_of_all_stacks": {"electron_barrier_ev": 1.519, "hole_barrier_ev": 3.977, "percent_with_a_gap": 100.0}, "partly_crystallised": false, "strongest_bragg_peak_of_the_cations": 0.29, "mean_atom_of_the_channel_faces": {"bonds_to_insulator_anions": 2.0, "bonds_to_insulator_cations": 0.062, "bonds_along_the_face": 0.0, "share_with_under_four_bonds": 0.0}, "largest_force_left_ev_angstrom": 0.02, "quench_ps": 14.7, "structure_from_learned_potential": {"lattice_angstrom": [[10.88, 0.0, 0.0], [0.0, 10.88, 0.0], [0.0, 0.0, 31.85]], "sites_fractional": [["Si", 0.9979, 0.9833, 0.4211], ["Si", 0.2722, 0.2598, 0.4297], ["Si", 0.0278, 0.5146, 0.426], ["Si", 0.2415, 0.7285, 0.4265], ["Si", 0.5252, 0.0162, 0.43], ["Si", 0.7303, 0.2294, 0.4282], ["Si", 0.4841, 0.4657, 0.4305], ["Si", 0.7864, 0.7847, 0.4296], ["Si", 0.1313, 0.369, 0.3852], ["Si", 0.3787, 0.1189, 0.3868], ["Si", 0.1335, 0.8666, 0.3819], ["Si", 0.3838, 0.6165, 0.3868], ["Si", 0.6217, 0.3663, 0.3844], ["Si", 0.8763, 0.1265, 0.385], ["Si", 0.6328, 0.8762, 0.3864], ["Si", 0.8757, 0.624, 0.388], ["Si", 0.0004, 0.2507, 0.3423], ["Si", 0.2528, 0.0002, 0.342], ["Si", 0.9985, 0.7459, 0.3416], ["Si", 0.2536, 0.4993, 0.3422], ["Si", 0.4967, 0.246, 0.3414], ["Si", 0.7511, 0.0022, 0.3416], ["Si", 0.5035, 0.7495, 0.3439], ["Si", 0.7485, 0.4993, 0.344], ["Si", 0.125, 0.125, 0.2989], ["Si", 0.375, 0.375, 0.2989], ["Si", 0.125, 0.625, 0.2989], ["Si", 0.375, 0.875, 0.2989], ["Si", 0.625, 0.125, 0.2989], ["Si", 0.875, 0.375, 0.2989], ["Si", 0.625, 0.625, 0.2989], ["Si", 0.875, 0.875, 0.2989], ["Si", 0.0, 0.0, 0.2562], ["Si", 0.25, 0.25, 0.2562], ["Si", 0.0, 0.5, 0.2562], ["Si", 0.25, 0.75, 0.2562], ["Si", 0.5, 0.0, 0.2562], ["Si", 0.75, 0.25, 0.2562], ["Si", 0.5, 0.5, 0.2562], ["Si", 0.75, 0.75, 0.2562], ["Si", 0.125, 0.375, 0.2135], ["Si", 0.375, 0.125, 0.2135], ["Si", 0.125, 0.875, 0.2135], ["Si", 0.375, 0.625, 0.2135], ["Si", 0.625, 0.375, 0.2135], ["Si", 0.875, 0.125, 0.2135], ["Si", 0.625, 0.875, 0.2135], ["Si", 0.875, 0.625, 0.2135], ["Si", 0.0, 0.25, 0.1708], ["Si", 0.25, 0.0, 0.1708], ["Si", 0.0, 0.75, 0.1708], ["Si", 0.25, 0.5, 0.1708], ["Si", 0.5, 0.25, 0.1708], ["Si", 0.75, 0.0, 0.1708], ["Si", 0.5, 0.75, 0.1708], ["Si", 0.75, 0.5, 0.1708], ["Si", 0.125, 0.125, 0.1281], ["Si", 0.375, 0.375, 0.1281], ["Si", 0.125, 0.625, 0.1281], ["Si", 0.375, 0.875, 0.1281], ["Si", 0.625, 0.125, 0.1281], ["Si", 0.875, 0.375, 0.1281], ["Si", 0.625, 0.625, 0.1281], ["Si", 0.875, 0.875, 0.1281], ["Si", 0.0001, 0.0005, 0.0845], ["Si", 0.2481, 0.2539, 0.0853], ["Si", 0.9968, 0.4969, 0.0851], ["Si", 0.2512, 0.7555, 0.0846], ["Si", 0.4993, 0.9951, 0.084], ["Si", 0.7495, 0.256, 0.0865], ["Si", 0.4931, 0.5048, 0.0857], ["Si", 0.7473, 0.752, 0.0837], ["Si", 0.123, 0.3769, 0.0408], ["Si", 0.3694, 0.1231, 0.0443], ["Si", 0.1295, 0.88, 0.0405], ["Si", 0.3754, 0.6325, 0.0406], ["Si", 0.618, 0.3784, 0.0454], ["Si", 0.8775, 0.1359, 0.0441], ["Si", 0.6223, 0.8722, 0.0375], ["Si", 0.8682, 0.618, 0.0427], ["Si", 0.0223, 0.2307, 0.997], ["Si", 0.2371, 0.0269, 0.9954], ["Si", 0.0087, 0.7352, 0.0049], ["Si", 0.2207, 0.5339, 0.0015], ["Si", 0.5091, 0.2353, 0.0051], ["Si", 0.7253, 0.0393, 0.0051], ["Si", 0.515, 0.7266, 0.9913], ["Si", 0.7196, 0.5116, 0.9996], ["O", 0.7242, 0.0413, 0.5367], ["O", 0.3134, 0.2159, 0.5697], ["O", 0.2817, 0.4922, 0.5285], ["O", 0.0151, 0.1999, 0.5187], ["Mg", 0.247, 0.1955, 0.6278], ["Mg", 0.6406, 0.5315, 0.9151], ["Mg", 0.3668, 0.3931, 0.9228], ["O", 0.4253, 0.1704, 0.7258], ["Mg", 0.7795, 0.2269, 0.8332], ["Si", 0.1248, 0.1151, 0.5008], ["O", 0.7755, 0.2963, 0.4706], ["Si", 0.7131, 0.9544, 0.7933], ["O", 0.9974, 0.459, 0.7405], ["O", 0.524, 0.4083, 0.8892], ["O", 0.3612, 0.2295, 0.8003], ["Mg", 0.6579, 0.3808, 0.5106], ["O", 0.1474, 0.0046, 0.8666], ["O", 0.1852, 0.2179, 0.7397], ["Mg", 0.7126, 0.7946, 0.8791], ["O", 0.3181, 0.7989, 0.5644], ["O", 0.7297, 0.1738, 0.8994], ["O", 0.2316, 0.2095, 0.4782], ["Mg", 0.7207, 0.863, 0.5287], ["Mg", 0.1603, 0.6021, 0.9166], ["Si", 0.9156, 0.9036, 0.6106], ["Mg", 0.1493, 0.8929, 0.7639], ["O", 0.1234, 0.334, 0.6405], ["Mg", 0.8939, 0.6328, 0.5555], ["O", 0.0185, 0.6183, 0.6767], ["O", 0.7482, 0.9666, 0.7434], ["Mg", 0.1481, 0.5707, 0.4993], ["O", 0.5682, 0.7592, 0.537], ["O", 0.7986, 0.0198, 0.9613], ["O", 0.8593, 0.2789, 0.7813], ["O", 0.1138, 0.636, 0.985], ["Si", 0.4037, 0.6126, 0.7577], ["O", 0.3678, 0.3397, 0.6389], ["Si", 0.47, 0.7715, 0.6815], ["O", 0.4799, 0.9739, 0.4765], ["O", 0.1602, 0.8017, 0.817], ["Mg", 0.1765, 0.4237, 0.7465], ["O", 0.5207, 0.2769, 0.5281], ["Mg", 0.2728, 0.1128, 0.8997], ["O", 0.4503, 0.1083, 0.8876], ["Mg", 0.47, 0.3087, 0.5879], ["O", 0.6362, 0.3691, 0.6097], ["O", 0.0128, 0.467, 0.474], ["O", 0.1585, 0.4237, 0.8063], ["O", 0.211, 0.5453, 0.6222], ["O", 0.5857, 0.6637, 0.8733], ["Si", 0.9334, 0.5747, 0.7167], ["O", 0.5688, 0.9883, 0.8015], ["Mg", 0.0305, 0.5, 0.6293], ["O", 0.4951, 0.8963, 0.7105], ["O", 0.4877, 0.6451, 0.7129], ["Mg", 0.2023, 0.9157, 0.6562], ["O", 0.2465, 0.291, 0.8912], ["O", 0.6252, 0.0865, 0.6552], ["Si", 0.2494, 0.4232, 0.6491], ["Mg", 0.453, 0.9399, 0.917], ["O", 0.7763, 0.5241, 0.5219], ["O", 0.9782, 0.281, 0.9517], ["O", 0.8752, 0.5009, 0.6002], ["O", 0.6894, 0.5661, 0.7905], ["O", 0.8004, 0.5242, 0.7039], ["O", 0.2941, 0.0076, 0.7683], ["Mg", 0.2562, 0.6201, 0.5699], ["Mg", 0.488, 0.8182, 0.5894], ["O", 0.2842, 0.5667, 0.8681], ["O", 0.0636, 0.8742, 0.6131], ["Mg", 0.2053, 0.659, 0.6922], ["O", 0.8107, 0.0509, 0.8149], ["O", 0.6492, 0.3391, 0.7188], ["O", 0.6094, 0.2706, 0.8162], ["O", 0.7821, 0.4586, 0.8736], ["Mg", 0.5237, 0.2993, 0.7603], ["Mg", 0.6227, 0.4433, 0.8345], ["O", 0.6264, 0.1254, 0.4443], ["O", 0.4587, 0.2897, 0.9613], ["O", 0.3041, 0.0044, 0.9506], ["Mg", 0.5929, 0.6957, 0.8139], ["O", 0.8753, 0.9646, 0.8892], ["Mg", 0.456, 0.0574, 0.6776], ["Mg", 0.5559, 0.234, 0.9124], ["Mg", 0.8379, 0.6699, 0.7947], ["Si", 0.9013, 0.555, 0.8737], ["Si", 0.7866, 0.3777, 0.6008], ["O", 0.5735, 0.7935, 0.6456], ["O", 0.1397, 0.831, 0.707], ["Si", 0.314, 0.1531, 0.7593], ["O", 0.7494, 0.4395, 0.9561], ["O", 0.7321, 0.8155, 0.8139], ["Mg", 0.8344, 0.3232, 0.9187], ["O", 0.255, 0.6187, 0.7566], ["O", 0.4441, 0.7308, 0.7865], ["O", 0.5058, 0.9959, 0.5686], ["Mg", 0.8713, 0.1335, 0.5471], ["Mg", 0.9801, 0.0718, 0.8544], ["Si", 0.1978, 0.8605, 0.863], ["O", 0.8949, 0.0541, 0.6031], ["O", 0.0128, 0.5006, 0.9021], ["Mg", 0.6595, 0.0483, 0.5956], ["Mg", 0.6395, 0.5192, 0.7316], ["O", 0.614, 0.1337, 0.9886], ["O", 0.8328, 0.2993, 0.6423], ["O", 0.2877, 0.7654, 0.4722], ["Mg", 0.8667, 0.1092, 0.7581], ["O", 0.9203, 0.7035, 0.7429], ["O", 0.1798, 0.013, 0.5332], ["Mg", 0.4985, 0.1341, 0.8308], ["O", 0.9438, 0.199, 0.7081], ["Mg", 0.1694, 0.6095, 0.8176], ["O", 0.7389, 0.7606, 0.4765], ["Mg", 0.2974, 0.3775, 0.8389], ["Mg", 0.6581, 0.2683, 0.6635], ["Mg", 0.4152, 0.8267, 0.5088], ["Si", 0.0745, 0.1305, 0.7182], ["O", 0.9539, 0.2531, 0.8617], ["O", 0.9315, 0.798, 0.9691], ["O", 0.5572, 0.5041, 0.4724], ["O", 0.267, 0.5001, 0.9544], ["Mg", 0.3328, 0.0366, 0.5722], ["O", 0.1272, 0.1273, 0.9845], ["Mg", 0.9832, 0.3841, 0.8068], ["Mg", 0.3359, 0.3244, 0.5183], ["O", 0.3265, 0.034, 0.6359], ["Mg", 0.972, 0.8013, 0.6931], ["O", 0.3739, 0.3648, 0.4457], ["O", 0.6178, 0.6148, 0.9776], ["O", 0.4583, 0.7695, 0.9465], ["Mg", 0.8392, 0.3488, 0.7251], ["O", 0.1337, 0.6224, 0.4374], ["O", 0.6406, 0.9393, 0.9043], ["O", 0.1137, 0.0869, 0.6715], ["Mg", 0.4408, 0.904, 0.7697], ["O", 0.3337, 0.7634, 0.6629], ["O", 0.8547, 0.6908, 0.8876], ["O", 0.1268, 0.7729, 0.8972], ["O", 0.8964, 0.8849, 0.4383], ["Mg", 0.4095, 0.6896, 0.8876], ["O", 0.0783, 0.6675, 0.546], ["O", 0.8525, 0.8208, 0.5727], ["O", 0.8116, 0.3006, 0.5574], ["Mg", 0.9631, 0.8225, 0.913], ["Mg", 0.9033, 0.3694, 0.5072], ["O", 0.3456, 0.8551, 0.8719], ["O", 0.2529, 0.4742, 0.696], ["Mg", 0.6445, 0.631, 0.5029], ["Si", 0.7575, 0.0282, 0.9129], ["O", 0.9554, 0.5664, 0.8257], ["Mg", 0.5611, 0.0988, 0.5163], ["Mg", 0.1394, 0.8401, 0.5554], ["O", 0.0738, 0.0401, 0.4601], ["O", 0.461, 0.4807, 0.7716], ["Mg", 0.0759, 0.3278, 0.9011], ["Mg", 0.9657, 0.1823, 0.6451], ["O", 0.8513, 0.879, 0.657], ["Mg", 0.6886, 0.9268, 0.684], ["O", 0.0347, 0.0323, 0.7543]]}, "structure_after_r2scan": {"lattice_angstrom": [[10.88, 0.0, 0.0], [0.0, 10.88, 0.0], [0.0, 0.0, 31.85]], "sites_fractional": [["Si", 0.9948, 0.9846, 0.4202], ["Si", 0.271, 0.2633, 0.4281], ["Si", 0.026, 0.5159, 0.425], ["Si", 0.2381, 0.7306, 0.4254], ["Si", 0.5234, 0.0178, 0.4288], ["Si", 0.7281, 0.2299, 0.4274], ["Si", 0.4818, 0.4682, 0.4294], ["Si", 0.7858, 0.7862, 0.4288], ["Si", 0.1291, 0.3704, 0.3845], ["Si", 0.3772, 0.1202, 0.3863], ["Si", 0.1315, 0.8694, 0.3814], ["Si", 0.3819, 0.6192, 0.3865], ["Si", 0.6208, 0.3682, 0.3842], ["Si", 0.8743, 0.1275, 0.3846], ["Si", 0.6317, 0.8769, 0.3861], ["Si", 0.8737, 0.6248, 0.3877], ["Si", 0.9998, 0.2502, 0.3417], ["Si", 0.2523, 0.0006, 0.3413], ["Si", 0.9981, 0.7461, 0.3414], ["Si", 0.2534, 0.4999, 0.3418], ["Si", 0.4971, 0.2467, 0.3411], ["Si", 0.7506, 0.002, 0.3412], ["Si", 0.5031, 0.7498, 0.3434], ["Si", 0.7483, 0.4996, 0.3434], ["Si", 0.125, 0.125, 0.2989], ["Si", 0.375, 0.375, 0.2989], ["Si", 0.125, 0.625, 0.2989], ["Si", 0.375, 0.875, 0.2989], ["Si", 0.625, 0.125, 0.2989], ["Si", 0.875, 0.375, 0.2989], ["Si", 0.625, 0.625, 0.2989], ["Si", 0.875, 0.875, 0.2989], ["Si", 0.0, 0.0, 0.2562], ["Si", 0.25, 0.25, 0.2562], ["Si", 0.0, 0.5, 0.2562], ["Si", 0.25, 0.75, 0.2562], ["Si", 0.5, 0.0, 0.2562], ["Si", 0.75, 0.25, 0.2562], ["Si", 0.5, 0.5, 0.2562], ["Si", 0.75, 0.75, 0.2562], ["Si", 0.125, 0.375, 0.2135], ["Si", 0.375, 0.125, 0.2135], ["Si", 0.125, 0.875, 0.2135], ["Si", 0.375, 0.625, 0.2135], ["Si", 0.625, 0.375, 0.2135], ["Si", 0.875, 0.125, 0.2135], ["Si", 0.625, 0.875, 0.2135], ["Si", 0.875, 0.625, 0.2135], ["Si", 0.0, 0.25, 0.1708], ["Si", 0.25, 0.0, 0.1708], ["Si", 0.0, 0.75, 0.1708], ["Si", 0.25, 0.5, 0.1708], ["Si", 0.5, 0.25, 0.1708], ["Si", 0.75, 0.0, 0.1708], ["Si", 0.5, 0.75, 0.1708], ["Si", 0.75, 0.5, 0.1708], ["Si", 0.125, 0.125, 0.1281], ["Si", 0.375, 0.375, 0.1281], ["Si", 0.125, 0.625, 0.1281], ["Si", 0.375, 0.875, 0.1281], ["Si", 0.625, 0.125, 0.1281], ["Si", 0.875, 0.375, 0.1281], ["Si", 0.625, 0.625, 0.1281], ["Si", 0.875, 0.875, 0.1281], ["Si", 0.0012, 1.0, 0.0846], ["Si", 0.248, 0.2538, 0.0854], ["Si", 0.9969, 0.4969, 0.0851], ["Si", 0.2512, 0.7552, 0.0847], ["Si", 0.4998, 0.9947, 0.0842], ["Si", 0.75, 0.2552, 0.0865], ["Si", 0.4937, 0.5043, 0.0858], ["Si", 0.7479, 0.7507, 0.0838], ["Si", 0.1236, 0.3771, 0.0405], ["Si", 0.3694, 0.1223, 0.0447], ["Si", 0.1295, 0.879, 0.0404], ["Si", 0.3752, 0.6314, 0.0407], ["Si", 0.6176, 0.3768, 0.0455], ["Si", 0.8779, 0.1344, 0.0441], ["Si", 0.6228, 0.8713, 0.0373], ["Si", 0.8683, 0.6173, 0.0423], ["Si", 0.0225, 0.2296, 0.9976], ["Si", 0.2372, 0.026, 0.9961], ["Si", 0.0092, 0.7347, 0.0047], ["Si", 0.2213, 0.5342, 0.001], ["Si", 0.5088, 0.2336, 0.0053], ["Si", 0.7262, 0.0378, 0.0051], ["Si", 0.5154, 0.7245, 0.992], ["Si", 0.7199, 0.5092, 0.9999], ["O", 0.7239, 0.0438, 0.5339], ["O", 0.3125, 0.2185, 0.567], ["O", 0.2803, 0.4972, 0.5275], ["O", 0.014, 0.205, 0.5174], ["Mg", 0.245, 0.198, 0.6247], ["Mg", 0.6429, 0.5308, 0.915], ["Mg", 0.3674, 0.3916, 0.9226], ["O", 0.4256, 0.1725, 0.7237], ["Mg", 0.7828, 0.2273, 0.8315], ["Si", 0.1226, 0.12, 0.499], ["O", 0.7738, 0.2957, 0.4701], ["Si", 0.7147, 0.9544, 0.7915], ["O", 0.0008, 0.4623, 0.7388], ["O", 0.5258, 0.4067, 0.8897], ["O", 0.362, 0.2298, 0.7987], ["Mg", 0.6553, 0.3834, 0.5084], ["O", 0.1475, 0.0025, 0.8661], ["O", 0.1857, 0.2178, 0.7381], ["Mg", 0.7132, 0.7948, 0.8779], ["O", 0.3152, 0.8065, 0.5624], ["O", 0.7279, 0.1707, 0.899], ["O", 0.2291, 0.2132, 0.4764], ["Mg", 0.7158, 0.8663, 0.5268], ["Mg", 0.1609, 0.6, 0.9152], ["Si", 0.9139, 0.9076, 0.6087], ["Mg", 0.1528, 0.8924, 0.7614], ["O", 0.1211, 0.3377, 0.6374], ["Mg", 0.8895, 0.6373, 0.5537], ["O", 0.0164, 0.6217, 0.6747], ["O", 0.7494, 0.966, 0.7416], ["Mg", 0.1466, 0.5748, 0.4979], ["O", 0.5642, 0.7615, 0.5357], ["O", 0.7983, 0.0197, 0.9609], ["O", 0.8639, 0.2792, 0.78], ["O", 0.1142, 0.6354, 0.9849], ["Si", 0.4063, 0.6158, 0.7534], ["O", 0.3656, 0.3425, 0.636], ["Si", 0.4705, 0.7764, 0.678], ["O", 0.4772, 0.9746, 0.4752], ["O", 0.1638, 0.8021, 0.8153], ["Mg", 0.1809, 0.4285, 0.7443], ["O", 0.52, 0.2793, 0.5263], ["Mg", 0.2724, 0.1111, 0.8994], ["O", 0.449, 0.1072, 0.8868], ["Mg", 0.4689, 0.3095, 0.5856], ["O", 0.6337, 0.3722, 0.6082], ["O", 0.0118, 0.4688, 0.4732], ["O", 0.1623, 0.4272, 0.8042], ["O", 0.209, 0.5501, 0.6202], ["O", 0.5862, 0.6626, 0.8729], ["Si", 0.9348, 0.5777, 0.7152], ["O", 0.5711, 0.991, 0.7997], ["Mg", 0.0277, 0.5042, 0.6269], ["O", 0.4928, 0.9001, 0.7077], ["O", 0.4886, 0.6503, 0.709], ["Mg", 0.2019, 0.919, 0.6528], ["O", 0.2455, 0.2896, 0.891], ["O", 0.6256, 0.0906, 0.653], ["Si", 0.2473, 0.426, 0.6461], ["Mg", 0.4519, 0.9386, 0.9172], ["O", 0.7734, 0.5253, 0.5209], ["O", 0.9781, 0.279, 0.9521], ["O", 0.871, 0.5055, 0.5988], ["O", 0.6889, 0.5634, 0.7904], ["O", 0.8004, 0.5271, 0.7042], ["O", 0.2961, 0.0085, 0.7665], ["Mg", 0.2548, 0.6271, 0.5683], ["Mg", 0.4858, 0.8253, 0.5875], ["O", 0.2869, 0.565, 0.8672], ["O", 0.062, 0.8804, 0.61], ["Mg", 0.2058, 0.6617, 0.6878], ["O", 0.8131, 0.0501, 0.8132], ["O", 0.653, 0.3368, 0.7181], ["O", 0.6111, 0.2708, 0.8154], ["O", 0.7825, 0.4546, 0.8736], ["Mg", 0.5256, 0.2993, 0.759], ["Mg", 0.6258, 0.4415, 0.835], ["O", 0.6235, 0.127, 0.444], ["O", 0.4569, 0.2859, 0.9613], ["O", 0.3036, 0.0034, 0.9511], ["Mg", 0.5916, 0.6934, 0.8132], ["O", 0.8715, 0.9599, 0.8883], ["Mg", 0.4557, 0.061, 0.6748], ["Mg", 0.5551, 0.2319, 0.9121], ["Mg", 0.837, 0.668, 0.7931], ["Si", 0.9009, 0.5519, 0.8729], ["Si", 0.7842, 0.3813, 0.5995], ["O", 0.575, 0.8007, 0.6427], ["O", 0.1418, 0.8326, 0.7039], ["Si", 0.315, 0.1539, 0.7573], ["O", 0.7502, 0.4375, 0.9563], ["O", 0.7315, 0.8153, 0.8123], ["Mg", 0.8339, 0.3189, 0.9185], ["O", 0.2576, 0.6222, 0.7534], ["O", 0.448, 0.7316, 0.7832], ["O", 0.5072, 0.0019, 0.5671], ["Mg", 0.8696, 0.1363, 0.5444], ["Mg", 0.9785, 0.0685, 0.8543], ["Si", 0.1986, 0.8588, 0.8618], ["O", 0.8896, 0.0577, 0.6013], ["O", 0.0133, 0.4982, 0.901], ["Mg", 0.6621, 0.0533, 0.5934], ["Mg", 0.639, 0.5168, 0.7311], ["O", 0.6148, 0.1328, 0.9893], ["O", 0.8313, 0.3045, 0.6413], ["O", 0.2812, 0.7658, 0.4719], ["Mg", 0.8696, 0.1097, 0.7563], ["O", 0.9233, 0.7054, 0.7423], ["O", 0.1778, 0.0181, 0.5313], ["Mg", 0.4995, 0.1342, 0.83], ["O", 0.9452, 0.2013, 0.7062], ["Mg", 0.1792, 0.6118, 0.8156], ["O", 0.7366, 0.7615, 0.4757], ["Mg", 0.2945, 0.3745, 0.8384], ["Mg", 0.6576, 0.271, 0.6621], ["Mg", 0.412, 0.8277, 0.5066], ["Si", 0.0757, 0.1316, 0.7155], ["O", 0.953, 0.2484, 0.8624], ["O", 0.9342, 0.7987, 0.9685], ["O", 0.5531, 0.5071, 0.4718], ["O", 0.269, 0.5014, 0.9539], ["Mg", 0.3325, 0.0394, 0.5692], ["O", 0.1273, 0.1262, 0.9853], ["Mg", 0.9869, 0.3887, 0.8032], ["Mg", 0.3349, 0.3298, 0.5162], ["O", 0.3269, 0.0372, 0.6331], ["Mg", 0.9715, 0.8068, 0.6928], ["O", 0.3723, 0.3674, 0.4452], ["O", 0.6184, 0.6129, 0.9784], ["O", 0.4587, 0.7664, 0.947], ["Mg", 0.8409, 0.3502, 0.7236], ["O", 0.1304, 0.6248, 0.4361], ["O", 0.6383, 0.9367, 0.9046], ["O", 0.1148, 0.0918, 0.6683], ["Mg", 0.4444, 0.9062, 0.7672], ["O", 0.3351, 0.7663, 0.6586], ["O", 0.8528, 0.6867, 0.8876], ["O", 0.1254, 0.77, 0.8953], ["O", 0.8955, 0.8859, 0.4388], ["Mg", 0.4109, 0.6876, 0.8883], ["O", 0.0752, 0.6714, 0.5445], ["O", 0.8484, 0.8245, 0.5713], ["O", 0.8109, 0.3021, 0.557], ["Mg", 0.9623, 0.8184, 0.912], ["Mg", 0.9008, 0.3725, 0.5061], ["O", 0.3457, 0.8523, 0.872], ["O", 0.2517, 0.4766, 0.6931], ["Mg", 0.6416, 0.6329, 0.502], ["Si", 0.7556, 0.0257, 0.9125], ["O", 0.9522, 0.564, 0.8248], ["Mg", 0.5615, 0.1025, 0.5137], ["Mg", 0.1365, 0.8453, 0.5521], ["O", 0.0695, 0.0434, 0.4591], ["O", 0.4631, 0.4824, 0.7658], ["Mg", 0.0744, 0.3247, 0.901], ["Mg", 0.9648, 0.1875, 0.6428], ["O", 0.8525, 0.8828, 0.6555], ["Mg", 0.6886, 0.9313, 0.6817], ["O", 0.0359, 0.03, 0.7504]]}, "definitions": "The barrier for holes is the channel's valence edge less the insulator's, and that for electrons is the insulator's conduction edge less the channel's. By our own rule, the glass's valence edge passes over one filled level for every 20 anions, which in oxides usually puts it 0.2 to 0.7 eV under the highest, and with nitrogen can put it further. Its conduction edge passes over up to as many empty levels that are spread over fewer than ten atoms.", "run_times": ["r²SCAN and HSE06 on the channel's crystal in our DFT code (8 atoms): 26 s on 16 vCPUs (Intel Xeon).", "melt, quench and vibrations of the glass with PET-MAD, 6 runs (132 atoms): 2,830 to 3,625 s each on 4 vCPUs (AMD EPYC).", "r²SCAN relaxation of the glass in our DFT code, 6 runs (132 atoms): 139 to 285 s each on 16 vCPUs (AMD EPYC, Intel Xeon).", "levels of the glass in our DFT code, once with HSE06 and twice with dielectric-dependent PBE0, 6 runs (132 atoms): 309 to 537 s each on 16 vCPUs (AMD EPYC, Intel Xeon).", "melt and quench of the insulator on the channel with PET-MAD, 9 runs (247 atoms): 826 to 21,298 s each on 16 vCPUs (AMD EPYC, Intel Xeon).", "r²SCAN relaxation of the stack in our DFT code, 9 runs (247 atoms): 110 to 315 s each on 16 vCPUs (AMD EPYC, Intel Xeon).", "melt and quench of the insulator on the channel with PET-MAD, with no result as it passed its time limit: 21,604 s on 16 vCPUs (AMD EPYC)."]}